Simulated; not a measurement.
{"formula": "BiScO3", "space_group": "R3c", "property": "point defect", "of": {"defect": "Fe on Sc's site"}, "method": {"name": "HSE06 supercell at one k-point, with the atoms held where r²SCAN left them after a search in PBEsol, and corrected for its size", "program": "VASP 6.6.1, with our DFT code for the band gap and the permittivities, and pydefect 0.10.1 for the correction", "known_error": "Twelve levels of V to Ni in five semiconductors, none an oxide or halide, lay 0.2 eV too near the valence band on average and up to 0.75."}, "notes": ["Charges from +3 to −3 were calculated, in a supercell of 60 atoms whose images lie 10.0 Å apart. There, at one mean-value k-point, away from Γ, VASP relaxed 38 defect structures with PBEsol, and then, with r²SCAN, the best at each charge that the defect held. A relaxation stops, often at its first step in the second functional, once it is predicted to gain under 4 meV more in the first or 8 meV in the second, and that gain is counted. One that runs out of steps may have up to 50 meV left. The size correction (after Kumagai and Oba) uses a static permittivity of 26 to 40 by axis.", "Where Fe has a partly filled d or f shell, its levels are less sure, since its structures and spins come from semilocal functionals, and a hybrid too can misplace such a shell.", "Only the nearest neighbours are listed, so longer bonds may be left out.", "The remaining notes are on the crystal's structure and ground state.", "With spin–orbit coupling a gap in r²SCAN is usually too narrow, so it needn't be nearer the real one than the gap without."], "caution": "Some of these results are doubtful; see the notes after them.", "structure": {"cell": {"a": 5.756, "c": 14.423}, "sites": [["Bi", "6a", 0, 0, 0], ["Sc", "6a", 0, 0, 0.2148], ["O", "18b", 0.1013, 0.359, 0.2772]], "relaxed_in": "r²SCAN", "starting_structure": "a calculated one from the Materials Project"}, "values": {"host_band_gap_eV": 4.29, "stable_charges": [2, 0, -1, -3], "further_charges_may_be_stable": true, "transition_levels": [{"charges": "+2/0", "above_valence_band_eV": 0.45, "below_conduction_band_eV": 3.84}, {"charges": "0/-1", "above_valence_band_eV": 2.75, "below_conduction_band_eV": 1.54}, {"charges": "-1/-3", "above_valence_band_eV": 3.94, "below_conduction_band_eV": 0.35}]}, "ground_state": {"method": "r²SCAN", "program": "our DFT code", "energy_above_hull_meV_per_atom": 27, "magnetic_order": "none"}, "notes_on_the_results": {"notes": ["VASP then ran HSE06 on six of the defect's structures and on the perfect cell, with the atoms held. Those are the states that were stable in r²SCAN or might become so, with any other spin that lay lowest in PBEsol but that neither of the two could hold, and the hybrid hasn't tested any other charge. The valence-band top is the perfect cell's highest level, moved by r²SCAN's step from its k-point to the true top, and the gap of 4.3 eV is HSE06's by our DFT code. These values leave out spin–orbit coupling, which narrows the ground state's gap by 0.46 eV.", "As the Fermi level rises through the gap, the defect's charge goes from +2 to 0, then −1, then −3. (+2/0) lies 0.45 eV above the valence-band top and 3.84 eV below the conduction-band bottom. It takes more than one electron at once, but there the charge +1 lies 0.03 eV higher, so near that a negative U isn't shown. (0/−1) lies 2.75 eV above the valence-band top and 1.54 eV below the conduction-band bottom. (−1/−3) lies 3.94 eV above the valence-band top and 0.35 eV below the conduction-band bottom. It takes more than one electron at once (negative U), and there the charge −2 lies 0.51 eV higher.", "Counting from the valence-band top, the study from r²SCAN's energies, in the same gap, has (+2/0) at 1.11 eV; (0/−1) at 3.05 eV; (−1/−3) at 3.80 eV.", "At a charge of −1, with four unpaired electrons and 94% of the atoms' spin on one Fe, it has 6 O at 2.00 to 2.31 Å, where Sc had 6 O at 2.05 to 2.19 Å. At a charge of 0, with five unpaired electrons and 86% of the atoms' spin on one Fe, it has 6 O at 1.95 to 2.23 Å, where Sc had 6 O at 2.05 to 2.19 Å. At a charge of −3, with four unpaired electrons and 93% of the atoms' spin on one Fe, it has 6 O at 1.98 to 2.32 Å, where Sc had 6 O at 2.05 to 2.19 Å, and one O atom has moved 0.9 Å off its site. At a charge of +2, with three unpaired electrons and 91% of the atoms' spin on one Fe, it has 6 O at 1.81 to 1.98 Å, where Sc had 6 O at 2.05 to 2.19 Å.", "In the study in r²SCAN, the last electron at a charge of −3 is bound hardly more deeply, if at all, than one that traps itself in the perfect crystal, which gains 0.46 eV with its self-interaction avoided. So it may belong or pass to the host, and that charge may not be stable. In such a compound of Bi, HSE06's gap may be too wide as well as too narrow, and the levels' depths err with it.", "Another form of this crystal is 2 meV per atom lower, so this one may be unstable to a distortion that this supercell can't hold.", "The remaining notes are on the crystal's structure and ground state.", "Without spin–orbit coupling, a wide gap in r²SCAN of an oxide of Bi is typically within about 10% of the measured edge of absorption."]}, "run_times": {"this_property": ["Our DFT code, r²SCAN single point (10 atoms, 4×4×4 k-mesh): 10 s on 4 vCPUs (Intel Xeon).", "Our DFT code, HSE06 single point with band energies (10 atoms, 50 k-points, bands at 4 k-points): 23 s on 16 vCPUs (AMD EPYC).", "Our DFT code, r²SCAN single point with band energies (10 atoms, 5×5×5 k-mesh, bands at 4 k-points): 6 s on 4 vCPUs (AMD EPYC 9R45).", "Our DFT code, r²SCAN DFPT Γ-point phonons, permittivity and Born charges with their ground state (10 atoms, 4×4×4 k-mesh, further k-points of its own for the field's response): 18 s on 16 vCPUs (AMD EPYC).", "pydefect, finite-size charge corrections, 44 runs: 2 to 4 s each on 4 vCPUs, summing to 1.7 min.", "Its runs, timed or not, include those on the perfect crystal, and the semilocal search for the defect's structures."]}}